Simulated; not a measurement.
{"formula": "Mg3Au4Sn", "space_group": "Im-3m", "property": "Mössbauer parameters", "of": {"nucleus": "197Au"}, "method": {"name": "r²SCAN", "program": "dft", "known_error": "In our tests on ten salts, and no alloy, its splittings missed the measured ones by 0.4 mm/s on average, and by as much where they were small."}, "notes": ["The parameters are for atoms at rest. They are calculated with harder PAW data than usual. Velocities are for the γ ray of 77.3 keV. The splitting has the sign of eQVzz, for the ground level's tabulated quadrupole moment Q of +547 mb (Stone, IAEA, INDC(NDS)-0833, 2021).", "Spin–orbit coupling is left out, which can move the gradients at and beside Au and Sn. In our tests it moved some heavy elements' by next to nothing, and Bi's in Bi₂Se₃ by over half.", "The line was fitted to shifts from −1.47 to +2.45 mm/s, so one outside that range may be further off."], "structure": {"cell": {"a": 6.661}, "sites": [["Mg", "6b", 0, 0.5, 0.5], ["Au", "8c", 0.25, 0.25, 0.25], ["Sn", "2a", 0, 0, 0]], "relaxed_in": "r²SCAN", "starting_structure": "a calculated one from the Alexandria database"}, "values": {"sites": {"Au": {"isomer_shift_mm_per_s": null}}}, "ground_state": {"method": "r²SCAN", "program": "dft", "energy_above_hull_meV_per_atom": 86, "magnetic_order": "none"}, "notes_on_the_results": {"notes": ["At Au the isomer shift comes out as +4.11 mm/s.", "At Au the calculation gives a quadrupole splitting of −0.03 mm/s, from Vzz = −0.25 along ⟨111⟩ (towards a neighbouring Sn) and η = 0 (a coarser mesh of k-points changes it by 0.08 mm/s), with Vzz in 10²¹ V/m². The mesh changes the quadrupole splitting by more than its size, so it isn't given as a value.", "By Löwdin's projections, Au's d orbitals hold 9.77 electrons, and dxy + dx²−y² − (dxz + dyz)/2 − dz² is +0.07, with z along the axis of Vzz. These counts move charge from anions to cations, so they compare only between sites with like neighbours, and to about 0.03 electron. A positive imbalance makes Vzz more positive, but uneven p orbitals, which aren't counted, often outweigh it.", "The isomer shift is against a source in Pt, from the density at the nucleus by a straight line that is fitted to the measured shifts of 12 sites. It misses those by nearly a fifth of their range, so the shift isn't given as a value."]}, "run_times": {"this_property": ["r²SCAN single point with electric field gradients, 2 runs (8 atoms, 800 eV cutoff): 25 s (11×11×11 k-mesh) and 40 s (14×14×14 k-mesh) on 4 vCPUs (AMD EPYC).", "r²SCAN single point (8 atoms, 9×9×9 k-mesh): 10 s on 4 vCPUs (AMD EPYC).", "Together these used 5.0 vCPU-minutes."]}}